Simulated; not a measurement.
{"formula": "Mg2TaVO6", "space_group": "R3", "property": "electric field gradients and quadrupole couplings", "method": {"name": "r²SCAN+U (U = 1 eV on V)", "program": "dft", "known_error": "In our tests on 74 crystals, none a known magnet or with a U, 83 quadrupole couplings lay typically 10% from the measured ones, but small ones can be far off, and in four salts with nearly degenerate d orbitals Fe's Mössbauer splittings were mostly 1.6 to 3 times too large."}, "notes": ["The gradients are for atoms at rest. Vzz is the tensor's principal value of largest size. A coupling is the size of eQVzz/h, for the isotope's tabulated quadrupole moment Q (Stone, IAEA, INDC(NDS)-0833, 2021). A site's number counts its element's sites in the structure's order.", "Spin–orbit coupling is left out, which can move the gradients at and beside Ta. In our tests it moved some heavy elements' by next to nothing, and Bi's in Bi₂Se₃ by over half.", "The gradients are those of the magnetic state, whose order, uneven filling of the orbitals or slight distortion can give a site a gradient or an asymmetry that the structure's symmetry forbids. Where it makes a site's atoms differ, the largest is given. An NQR line leaves out the hyperfine field of that order, which would split it.", "The remaining notes are on the crystal's structure and ground state.", "In our tests on oxides, the gap in r²SCAN with a U missed measured ones by 0.5 eV on average, and was about as often too wide as too narrow.", "r²SCAN+U can choose the wrong magnetic order, or give one to a crystal that really has none."], "caution": "The crystal's structure or ground state is in some doubt; see the notes after the results.", "structure": {"cell": {"a": 5.14, "c": 13.871}, "sites": [["Mg", "3a", 0, 0, 0], ["Mg", "3a", 0, 0, 0.4962], ["Ta", "3a", 0, 0, 0.207], ["V", "3a", 0, 0, 0.7078], ["O", "9b", 0.0398, 0.3482, 0.2744], ["O", "9b", 0.0426, 0.6855, 0.776]], "relaxed_in": "r²SCAN+U (U = 1 eV on V)", "starting_structure": "a calculated one from the Alexandria database"}, "values": {"sites": {"Mg1": {"Vzz_1e21_V_per_m2": 0.63, "asymmetry": 0.0, "isotope": "25Mg", "quadrupole_coupling_size_MHz": 3.01, "highest_NQR_line_MHz": 0.904}, "Mg2": {"Vzz_1e21_V_per_m2": 1.15, "asymmetry": 0.0, "isotope": "25Mg", "quadrupole_coupling_size_MHz": 5.54, "highest_NQR_line_MHz": 1.66}, "Ta": {"Vzz_1e21_V_per_m2": 4.48, "asymmetry": 0.01, "isotope": "181Ta", "quadrupole_coupling_size_MHz": 344, "highest_NQR_line_MHz": 73.6}, "V": {"Vzz_1e21_V_per_m2": 8.14, "asymmetry": 0.01, "Vzz_axis": "along c", "isotope": "51V", "quadrupole_coupling_size_MHz": 10.2, "highest_NQR_line_MHz": 2.19}, "O1": {"Vzz_1e21_V_per_m2": -2.37, "asymmetry": 0.66, "isotope": "17O", "quadrupole_coupling_size_MHz": 1.47, "highest_NQR_line_MHz": 0.411}, "O2": {"Vzz_1e21_V_per_m2": 3.31, "asymmetry": 0.4, "isotope": "17O", "quadrupole_coupling_size_MHz": 2.05, "highest_NQR_line_MHz": 0.596}}}, "ground_state": {"method": "r²SCAN+U", "program": "dft", "energy_above_hull_meV_per_atom": 32, "magnetic_order": "antiferromagnetic"}, "notes_on_the_results": {"notes": ["By Löwdin's projections, V's d orbitals hold 3.24 electrons, and dxy + dx²−y² − (dxz + dyz)/2 − dz² is +0.50, with z along the axis of Vzz. These counts move charge from anions to cations, so they compare only between sites with like neighbours, and to about 0.03 electron. A positive imbalance makes Vzz more positive, but uneven p orbitals, which aren't counted, often outweigh it.", "The remaining notes are on the crystal's structure and ground state.", "The electrons with a U may settle in several states, and this is the lowest that a search found in this cell."]}, "run_times": {"this_property": ["r²SCAN+U single point with electric field gradients (20 atoms, 256 k-points, spin-polarised): 48 s on 16 vCPUs (AMD EPYC).", "r²SCAN+U single point (20 atoms, 256 k-points, spin-polarised): 52 s on 16 vCPUs (AMD EPYC).", "Together these used 27 vCPU-minutes."]}}